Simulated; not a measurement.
{"formula": "Y6ZnSe2S3", "space_group": "C2/m", "property": "Bader charges", "method": {"name": "r²SCAN, with Bader's analysis of the density", "program": "our DFT code", "known_error": "In our tests on over 100 crystals, our DFT code's and VASP's mean charges of an element differed by 0.01 e in the median, and by about 0.3 e at most, in perchlorates, where our DFT code's match a calculation with all the electrons."}, "notes": ["A Bader charge is not an oxidation state: in a salt it's usually smaller, and in an alloy it also counts how the atoms share the space.", "Our own script averages the atoms' charges, and gives any maximum of the density on a bond between two like atoms of a non-metal or metalloid to those atoms.", "Electrons between the atoms, as in an electride, count as an atom's unless the density has a maximum there."], "values": {"mean_charges_e": {"Y": 1.71, "Zn": -2.13, "Se": -1.58, "S": -1.66}, "mean_basin_volumes_Å3": {"Y": 16.0, "Zn": 31.6, "Se": 30.9, "S": 28.1}}, "structure": {"cell": {"a": 6.967, "b": 12.057, "c": 6.912, "beta": 109.64}, "sites": [["Y", "4i", 0.2379, 0, 0.7434], ["Y", "8j", 0.2467, 0.1618, 0.2551], ["Zn", "2a", 0, 0, 0], ["Se", "4g", 0, 0.3342, 0], ["S", "2d", 0, 0.5, 0.5], ["S", "4h", 0, 0.1714, 0.5]], "relaxed_in": "r²SCAN", "starting_structure": "a calculated one from the Alexandria database"}, "ground_state": {"method": "r²SCAN", "program": "our DFT code", "energy_above_hull_meV_per_atom": 10, "magnetic_order": "none"}, "run_times": {"this_property": ["Our DFT code, r²SCAN single point with Bader charges (12 atoms, 7×7×7 k-mesh): 21 s on 16 vCPUs (AMD EPYC)."]}}